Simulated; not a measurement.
{"formula": "Ti5Co4In", "space_group": "P4/mmm", "property": "magnetic moments under pressure", "method": {"name": "r²SCAN, from cells of slightly less and more volume with the shape and atoms relaxed, at 0 K", "program": "dft", "known_error": "In our tests of r²SCAN on three strongly magnetic metals, the net moment's fall with pressure was within 12% of the measured one in two of them, but three times too small in YFe₂, and in 29 crystals whose d ln m/d ln V was 1 or more, another meta-GGA found no magnetic order in half, and typically differed by a factor of two in the rest."}, "notes": ["The remaining notes are on the crystal's structure and ground state.", "r²SCAN puts the magnetic metals Cr, Fe and Co too low in energy beside many of their compounds, so one that has been made can seem unstable, most of all where that element is among its competing phases.", "r²SCAN can give a metal moments that are too large, or that the real one lacks, and can choose the wrong order."], "caution": "The crystal's structure or ground state is in some doubt; see the notes after the results.", "structure": {"cell": {"a": 2.973, "c": 16.426}, "sites": [["Ti", "1a", 0, 0, 0], ["Ti", "2g", 0, 0, 0.1827], ["Ti", "2g", 0, 0, 0.3661], ["Co", "2h", 0.5, 0.5, 0.0912], ["Co", "2h", 0.5, 0.5, 0.2719], ["In", "1d", 0.5, 0.5, 0.5]], "relaxed_in": "r²SCAN", "starting_structure": "a calculated one from the Alexandria database"}, "values": {"log_moment_slope_with_log_volume": 1.75, "hydrostatic_bulk_modulus_GPa": 137}, "ground_state": {"method": "r²SCAN", "program": "dft", "energy_above_hull_meV_per_atom": 28, "magnetic_order": "ferromagnetic", "kind_of_order_is_decided_in_this_method": false}, "notes_on_the_results": {"notes": ["With 2% less and more volume (steps of 0.02 in ln V), and the shape and atoms relaxed, in the same magnetic order, the pressure changes by +2.87 and −2.62 GPa, which is a bulk modulus of 137 GPa. Each 1% of volume changes a by 0.31% and c by 0.37%.", "The integral of the spin density's size, which is 0.81 μB per atom, changes by −3.55% when squeezed and by +3.44% when stretched, so d ln m/d ln V is 1.75. The net moment changes by −0.083 and +0.070 μB per formula unit.", "The remaining notes are on the crystal's structure and ground state.", "The magnetic order is undecided, since the lowest states are too close to rank with confidence."]}, "run_times": {"this_property": ["r²SCAN relaxation in a fixed cell, 5 runs (10 atoms, 576 k-points, spin-polarised): from 22 s (2 steps) to 33 s (3 steps) on 16 vCPUs (AMD EPYC), summing to 2.4 min."]}}